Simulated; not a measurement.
{"formula": "MnRhSi", "space_group": "Pnma", "property": "relaxed structure and formation energy", "method": {"name": "r²SCAN", "program": "dft", "known_error": "On magnetic metals in our tests, it missed measured formation enthalpies by 0.08 eV per atom and volumes by 2% on average."}, "notes": ["A learned potential took the relaxation's first steps, and DFT finished it. No distortion of lower symmetry was looked for, except any that an order of spins or orbitals brings, so the crystal may be unstable against one.", "The hull is built from a list of measured and predicted phases of these elements, in the same method. Most of those were relaxed by a learned potential and then loosely by DFT, which in a few left the potential's cell as it was.", "In our tests the cohesive energies of 22 transition metals missed by 0.4 eV per atom on average, and a compound carries its elements' errors in proportion.", "The states at the Fermi level are averaged over about 0.1 eV.", "The formation energy is relative to antiferromagnetic δ-Mn (lower in r²SCAN than its usual form), fcc Rh and diamond Si.", "r²SCAN can give a metal moments that are too large, or that the real one lacks, and can choose the wrong order.", "r²SCAN's large moments on Mn made several metals' volumes over 5% too large in our tests."], "values": {"formation_energy_eV_per_atom": -0.724, "energy_above_hull_meV_per_atom": 0, "cohesive_energy_eV_per_atom": 5.17, "band_gap_eV": 0.0, "states_at_fermi_level_per_eV_per_atom": 0.26, "unenhanced_sommerfeld_coefficient_mJ_per_K2_per_mol_of_atoms": 0.62, "density_g_per_cm3": 7.4, "volume_Å3_per_atom": 13.9, "magnetic_order": "ferromagnetic", "kind_of_order_is_decided_in_this_method": true, "net_moment_μB_per_formula_unit": 3.83, "dimensions_of_bonding": 3, "is_polar": false, "nearest_neighbours_Å": {"Rh–Si": 2.35, "Mn–Si": 2.65}, "neighbours": {"Mn": "5 Si (1 at 2.65, 2 at 2.67 and 2 at 2.68 Å), 6 Rh at 2.82 to 2.88 Å and 4 Mn (2 at 3.20 and 2 at 3.24 Å)", "Rh": "4 Si (1 at 2.35, 2 at 2.37 and 1 at 2.40 Å), 6 Mn at 2.82 to 2.88 Å and 2 Rh at 2.89 Å [distorted cuboctahedron]", "Si": "4 Rh (1 at 2.35, 2 at 2.37 and 1 at 2.40 Å) and 5 Mn (1 at 2.65, 2 at 2.67 and 2 at 2.68 Å)"}, "shortest_distances_of_other_pairs_Å": {"Si–Si": 3.55}, "lowest_mixture_of_other_formulas": [{"formula": "Rh2MnSi", "space_group": "Fm-3m", "share_of_atoms": 0.5, "formation_energy_eV_per_atom": -0.743, "structure_is_from": "the Materials Project"}, {"formula": "Mn5Si3", "space_group": "P6_3/mcm", "share_of_atoms": 0.333, "formation_energy_eV_per_atom": -0.378, "structure_is_from": "the Materials Project"}, {"formula": "RhSi", "space_group": "Pnma", "share_of_atoms": 0.167, "formation_energy_eV_per_atom": -0.846, "structure_is_from": "the Materials Project"}], "energy_above_that_mixture_meV_per_atom": -86}, "structure": {"cell": {"a": 6.084, "b": 3.821, "c": 7.177}, "sites": [["Mn", "4c", 0.027, 0.25, 0.1811], ["Rh", "4c", 0.1613, 0.25, 0.5639], ["Si", "4c", 0.2734, 0.25, 0.8773]], "relaxed_in": "r²SCAN", "before_relaxation": {"source": "a calculated one from the Materials Project", "space_group": "Pnma", "cell": {"a": 5.998, "b": 3.826, "c": 7.257}, "sites": [["Mn", "4c", 0.0304, 0.25, 0.1812], ["Rh", "4c", 0.1617, 0.25, 0.5639], ["Si", "4c", 0.2641, 0.25, 0.8777]]}}, "notes_on_the_results": {"notes": ["Another structure of this formula, one built by analogy with a form of MnRhGe, in space group Ima2, lies 3 meV per atom above the crystal, which counts as a tie, and has nearly the same volume.", "The relaxed crystal is itself among the listed phases, one from the Materials Project, and the Materials Project or the COD lists a sample in its space group.", "Its electrons could fill whole bands, but these overlap the next by at least 1.10 eV."]}, "run_times": {"relaxation_and_ground_state": ["r²SCAN single point, 6 runs (spin-polarised): from 27 s (12 atoms, 60 k-points) to 6.2 min (24 atoms, 189 k-points, light settings) on 4 vCPUs (Intel Xeon), summing to 14 min.", "r²SCAN single point, 16 runs (spin-polarised): from 13 s (12 atoms, 300 k-points, light settings) to 91 s (24 atoms, 160 k-points, light settings) on 16 vCPUs, summing to 8.7 min.", "r²SCAN single point (24 atoms, 160 k-points, spin-polarised, light settings): 6 s on one H100 GPU.", "r²SCAN relaxation, 3 runs (spin-polarised): from 73 s (12 atoms, 240 k-points, 7 steps) to 87 s (24 atoms, 108 k-points, 6 steps) on 16 vCPUs (AMD EPYC), summing to 3.9 min.", "r²SCAN single point with band energies (12 atoms, 528 k-points, bands at 246 k-points, spin-polarised): 39 s on 16 vCPUs (AMD EPYC).", "Together these used 4.5 vCPU-hours and 6 s of an H100."]}}